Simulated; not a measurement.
{"formula": "SrGaMoO5", "space_group": "C2/c", "property": "orbital make-up of the electronic states", "method": {"name": "r²SCAN+U (U = 2.7 eV on Mo), with Löwdin's projections of the states", "program": "our DFT code", "known_error": "In our tests on eleven compounds of Cr to Ni, VASP's U, which acts on other orbitals than our DFT code's, gave the d states 1 to 9 points more of the valence edge, in one made the lowest empty state another band's, and moved the d states' centre up by up to 0.4 eV and the anion's p down by up to 0.6 in the five where those were compared, while another choice of orbitals often changes a share by 10 to 60% of itself."}, "notes": ["Our DFT code projects the states on free atoms' orbitals, made orthogonal by Löwdin's method, and our own script averages over energy, so counts and shares are approximate.", "A shell's centre is the mean energy of the middle 80% of its filled states, over all its element's atoms, and its marks are the means around their 10% and 90% points. Its count includes its share of the bonds, so a formally empty shell has one too.", "What a shell has below the lowest energy that is counted, as in the 2s bands of N, O and F, is left out, so its count can be short.", "Energies are from the valence-band top, and states are counted down to −12 eV, or −17 for Ga 4s. A shell may have gaps between its marks, so its centre is a mean and needn't be a level. Weight in a distant band can pull a mark far out, and the centre too.", "The U lowers the filled states of the shell that it acts on and raises the empty ones, so these figures depend on its size.", "The shares of the highest filled and the lowest empty state are means over any states that are degenerate with them. Those within 0.3 eV can differ, since a flatter band nearby can outweigh that state.", "The rest of the states lies in shells that aren't named, such as most elements' outer s, or in no orbital, as between the atoms. Most metals' empty p shells aren't projected on, so their neighbours' counts and shares take in part of that weight.", "The empty d shell of Sr is projected on for the shares, and not for the counts.", "The d shell of Sr is wide enough to take in part of the neighbours' states, so its weight in the filled states can be too high.", "The remaining notes are on the crystal's structure and ground state.", "The gap in r²SCAN+U may be too narrow, but a U on Mo or W can also open a gap in a crystal that is really a metal.", "r²SCAN+U can choose the wrong magnetic order, or give one to a crystal that really has none.", "A U can give moments to a compound with one d electron that really has none, as it does the metal SrVO₃, and VO₂, whose ions really pair."], "caution": "The crystal's structure or ground state is in some doubt; see the notes after the results.", "structure": {"cell": {"a": 6.893, "b": 9.213, "c": 7.486, "beta": 114.72}, "sites": [["Sr", "4e", 0, 0.326, 0.25], ["Ga", "4e", 0, 0.6903, 0.25], ["Mo", "4a", 0, 0, 0], ["O", "4e", 0, 0.0563, 0.25], ["O", "8f", 0.0946, 0.2046, 0.5946], ["O", "8f", 0.2049, 0.4405, 0.9069]], "relaxed_in": "r²SCAN+U (U = 2.7 eV on Mo)", "starting_structure": "a calculated one from the Alexandria database"}, "values": {"filled_shells": {"Ga 4s": {"electrons_per_atom": 0.5, "centre_eV": -7.16, "lower_mark_eV": -7.9, "upper_mark_eV": -4.5}, "Ga 4p": {"electrons_per_atom": 0.8, "centre_eV": -4.92, "lower_mark_eV": -6.2, "upper_mark_eV": -3.0}, "Mo 4d": {"electrons_per_atom": 3.5, "centre_eV": -4.87, "lower_mark_eV": -7.0, "upper_mark_eV": -0.7}, "O 2p": {"electrons_per_atom": 5.0, "centre_eV": -3.73, "lower_mark_eV": -6.2, "upper_mark_eV": -2.2}}, "shares_within_0.3_eV_of_the_valence_band_top_percent": {"Mo 4d": 50, "O 2p": 42, "Sr 4d": 1, "Ga 4p": 1, "Ga 4s": 1, "the rest": 4}, "shares_within_0.3_eV_of_the_conduction_band_bottom_percent": {"Mo 4d": 65, "O 2p": 26, "Ga 4p": 3, "Sr 4d": 1, "Ga 4s": 1, "the rest": 4}, "shares_of_the_highest_filled_state_percent": {"Mo 4d": 48, "O 2p": 44, "Ga 4s": 1, "Sr 4d": 1, "Ga 4p": 1, "the rest": 4}, "shares_of_the_lowest_empty_state_percent": {"Mo 4d": 68, "O 2p": 24, "Sr 4d": 3, "Ga 4s": 1, "Ga 4p": 1, "the rest": 4}}, "ground_state": {"method": "r²SCAN+U", "program": "our DFT code", "energy_above_hull_meV_per_atom": 66, "magnetic_order": "antiferromagnetic"}, "notes_on_the_results": {"notes": ["The remaining notes are on the crystal's structure and ground state.", "The electrons with a U may settle in several states, and this is the lowest that a search found in this cell."]}, "run_times": {"this_property": ["Our DFT code, r²SCAN+U single point with density of states, 2 runs (32 atoms, 48 k-points, 432-point k-mesh for the density of states, spin-polarised): 2.2 to 2.8 min each on 16 vCPUs (AMD EPYC).", "Of these, the runs added for the analysis of the shells (methods run: r²SCAN+U) used 35 vCPU-minutes.", "Of these, the runs added for the analysis of the band edges (methods run: r²SCAN+U) used 45 vCPU-minutes.", "A calculation may also rest on runs that weren't added for it."]}}